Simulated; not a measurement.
{"formula": "Ta2VIr", "space_group": "P4_2/mmc", "property": "Bader charges", "method": {"name": "r²SCAN, with Bader's analysis of the density", "program": "our DFT code", "known_error": "In our tests on over 100 crystals, our DFT code's and VASP's mean charges of an element differed by 0.01 e in the median, and by about 0.3 e at most, in perchlorates, where our DFT code's match a calculation with all the electrons."}, "notes": ["A Bader charge is not an oxidation state: in a salt it's usually smaller, and in an alloy it also counts how the atoms share the space.", "Our own script averages the atoms' charges, and gives any maximum of the density on a bond between two like atoms of a non-metal or metalloid to those atoms.", "Electrons between the atoms, as in an electride, count as an atom's unless the density has a maximum there.", "The values leave out spin–orbit coupling."], "structure": {"cell": {"a": 5.068, "c": 4.967}, "sites": [["Ta", "4j", 0.2509, 0, 0], ["V", "2f", 0.5, 0.5, 0.25], ["Ir", "2c", 0, 0.5, 0]], "relaxed_in": "r²SCAN", "starting_structure": "a calculated one from the Open Quantum Materials Database"}, "values": {"mean_charges_e": {"Ta": 0.78, "V": 0.8, "Ir": -2.36}, "mean_basin_volumes_Å3": {"Ta": 14.6, "V": 11.4, "Ir": 23.3}}, "ground_state": {"method": "r²SCAN", "program": "our DFT code", "energy_above_hull_meV_per_atom": 78, "magnetic_order": "none"}, "run_times": {"this_property": ["Our DFT code, r²SCAN single point with Bader charges (8 atoms, 686 k-points): 27 s on 4 vCPUs (Intel Xeon)."]}}